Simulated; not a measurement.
{"formula": "Na3Sn2ClF6", "space_group": "R-3c", "property": "Mössbauer parameters", "of": {"nucleus": "119Sn"}, "method": {"name": "r²SCAN", "program": "dft", "known_error": "In our tests its isomer shifts missed 27 measured ones by 0.12 mm/s on average, and its splittings were typically a quarter off, and too large for tin(II)."}, "notes": ["The parameters are for atoms at rest. Velocities are for the γ ray of 23.87 keV. The splitting has the sign of eQVzz, for the excited level's tabulated quadrupole moment Q of −132 mb (Stone, IAEA, INDC(NDS)-0833, 2021).", "The isomer shift is against CaSnO₃ or SnO₂, from the density at the nucleus by a straight line that is fitted to the measured shifts of 27 sites. How well it ranks similar crystals hasn't been tested.", "Spin–orbit coupling is left out, which can move the gradients at and beside Sn. In our tests it moved some heavy elements' by next to nothing, and Bi's in Bi₂Se₃ by over half.", "The remaining notes are on the crystal's structure and ground state.", "The gap of a halide in r²SCAN is typically 25 to 35% too narrow, by our tests."], "structure": {"cell": {"a": 5.722, "c": 42.993}, "sites": [["Na", "6b", 0, 0, 0], ["Na", "12c", 0, 0, 0.1844], ["Sn", "12c", 0, 0, 0.1081], ["Cl", "6a", 0, 0, 0.25], ["F", "36f", 0.0434, 0.418, 0.3069]], "relaxed_in": "r²SCAN", "starting_structure": "a calculated one from the Materials Cloud three-dimensional crystals database, as copied in the data set Massive Atomic Diversity"}, "values": {"sites": {"Sn": {"isomer_shift_mm_per_s": 3.2, "quadrupole_splitting_mm_per_s": 2.24, "Vzz_1e21_V_per_m2": -27.1, "asymmetry": 0, "Vzz_axis": "along c"}}}, "ground_state": {"method": "r²SCAN", "program": "dft", "energy_above_hull_meV_per_atom": 0, "magnetic_order": "none"}, "notes_on_the_results": {"notes": ["By Löwdin's projections, Sn's valence shell holds 1.71 s and 1.22 p electrons, of which the p orbital along the axis of Vzz holds 0.57 electrons, and the two across it 0.33 each on average. These counts move charge from anions to cations, so they compare only between sites with like neighbours, and to about 0.03 electron. In our tests such counts followed large changes of a gradient, but not always those of about 10%. In a few test crystals an s electron was worth about +3.6 mm/s of shift, and a p electron −0.4."]}, "run_times": {"this_property": ["r²SCAN single point with electric field gradients (24 atoms, 100 k-points): 16 s on 4 vCPUs (AMD EPYC).", "r²SCAN single point (24 atoms, 100 k-points): 23 s on 4 vCPUs (AMD EPYC).", "Together these used 2.6 vCPU-minutes."]}}